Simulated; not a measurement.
{"formula": "Ba3Ag2Zn2P4", "space_group": "P-3m1", "property": "optical response and colour of a metal", "method": {"name": "r²SCAN+rVV10", "program": "dft", "known_error": "In our tests on 21 metals, its reflectance near 633 nm missed the measured one by 4 percentage points in the median, but by 19 to 28 in copper, TiN and AuAl₂, and in an earlier test by 38 in VN."}, "notes": ["The spectrum is that of independent particles, without local fields or spin–orbit coupling. The free electrons' damping isn't calculated, but taken as 0.1 eV. The transitions between bands are smeared by 0.1 eV, and their lifetimes, which would smooth peaks and dips, are left out.", "A reflectance is a flat surface's at normal incidence, and the colour is that of its mirror reflection in daylight. They and ε are means over polarisations. The film is free-standing and has that mean ε, and the sunlight is AM1.5G. The sphere is far smaller than the wavelength, and a value for a range is a mean over photon energy."], "caution": "Some of these results are doubtful; see the notes after them.", "structure": {"cell": {"a": 4.35, "c": 16.264}, "sites": [["Ba", "1a", 0, 0, 0], ["Ba", "2c", 0, 0, 0.2795], ["Ag", "2d", "1/3", "2/3", 0.1402], ["Zn", "2d", "1/3", "2/3", 0.5554], ["P", "2d", "1/3", "2/3", 0.405], ["P", "2d", "1/3", "2/3", 0.8609]], "relaxed_in": "r²SCAN+rVV10", "starting_structure": "a calculated one from the Open Quantum Materials Database"}, "values": {"unscreened_plasma_energy_of_free_electrons_eV": null, "polarisation_of_plasmon_and_onset": "none, as they are those of the mean ε", "lowest_plasmon_eV": null, "interband_onset_eV": null, "reflectance_percent": {"450 nm": 38, "550 nm": 42, "633 nm": 39, "650 nm": 38}, "permittivity_at_633_nm": {"ε1": 17, "ε2": 6.7}, "interband_ε2": {"0.5 eV": 0.2, "0.75 eV": 0.13, "1 eV": 0.2, "1.25 eV": 0.72, "1.5 eV": 1.5, "2 eV": 7.8, "3 eV": 11, "5 eV": 10}, "colour_CIELAB": {"L*": 70, "a*": -3, "b*": 4, "C*": 5}, "sunlight_absorbed_by_an_opaque_piece_percent": 65, "daylight_through_a_10_nm_film_percent": 32, "width_of_hyperbolic_range_eV": 0.0, "absorption_of_a_small_sphere_in_water_um2_per_um3": {"400 to 700 nm": 9.2, "700 to 1350 nm": 0.61}, "mean_interband_ε2_from_800_to_2500_nm": 0.49}, "ground_state": {"method": "r²SCAN+rVV10", "program": "dft", "energy_above_hull_meV_per_atom": 55, "magnetic_order": "none"}, "notes_on_the_results": {"notes": ["In this method it is a semimetal, whose few free carriers depend on how the Fermi level is smeared. Their plasma energy comes out about 0.9 eV (1.1 across c and 0.1 along c), which is too rough to count as a value, and the plasmon gets none either.", "Up to 8 eV, the mean ε₂ of the transitions between bands has local peaks of 12 at 2.4 eV and 10 at 5.0 eV. It is already over 1 at 0.3 eV, the lowest energy that is looked at, so no onset is given. But it falls under 1 higher up. Counting only energies below 5 eV, it stays there longest from 0.38 eV, and that stretch ends at 1.40 eV.", "At 633 nm, depending on the polarisation, it reflects 42% across c and 35% along c, a contrast of 7 points.", "The absorption of a small sphere of it in water has no strong, clear peak between 0.5 and 5 eV, but rises to 41 μm² per μm³ by 5 eV. The sphere's plasmon needs ε₁ near −3.5 and a small ε₂.", "From 5.08 eV to 5.72 eV, ε₁ is negative for one polarisation and positive for another, and that is the widest of several such stretches. But to count as hyperbolic it has to be larger in size than ε₂ in both, and no such range is 0.05 eV wide. Within that stretch it comes nearest at 5.33 eV, where ε is −1.6 + 9.0i across c and 1.9 + 10i along c.", "The remaining notes are on the crystal's structure and ground state.", "The ground state's bands, in r²SCAN+rVV10, touch or overlap only slightly, and that functional can close a real gap."]}, "run_times": {"this_property": ["r²SCAN+rVV10 single point with independent-particle optics (11 atoms, 300 k-points, 90 empty bands): 27 min on 16 vCPUs (AMD EPYC)."]}}